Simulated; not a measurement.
{"formula": "Ho3PON4", "space_group": "I4/mcm", "property": "Bader charges", "method": {"name": "r²SCAN, with Bader's analysis of the density", "program": "our DFT code", "known_error": "In our tests on ten compounds of lanthanides with 4f in the core, our DFT code's charge on the lanthanide was 0.03 to 0.08 e higher than VASP's, and no other element's differed by more."}, "notes": ["Sites are numbered by element in the order of the structure's list, and are given only where an element's atoms differ by 0.05 e or more.", "A Bader charge is not an oxidation state: in a salt it's usually smaller, and in an alloy it also counts how the atoms share the space.", "Our own script averages the atoms' charges, and gives any maximum of the density on a bond between two like atoms of a non-metal or metalloid to those atoms.", "The remaining notes are on the crystal's structure and ground state.", "Ho is calculated as trivalent, with its 4f electrons held in the core, so their moment and levels are left out. Its PAW file is pslibrary's, regenerated with an added f projector that was set by agreement with VASP.", "The gap in r²SCAN is usually too narrow, but the 4f levels that are left out, above all Pr's and Tb's, can really lie inside a wide gap, and make the real one narrower still."], "values": {"mean_charges_e": {"Ho": 2.05, "P": 3.54, "O": -1.43, "N": -2.06}, "charges_of_unlike_sites_e": {"Ho1": 2.1, "Ho2": 2.02}, "mean_basin_volumes_Å3": {"Ho": 12.6, "P": 3.4, "O": 11.3, "N": 13.0}}, "structure": {"cell": {"a": 6.302, "c": 10.531}, "sites": [["Ho", "4a", 0, 0, 0.25], ["Ho", "8h", 0.1747, 0.6747, 0], ["P", "4b", 0, 0.5, 0.25], ["O", "4c", 0, 0, 0], ["N", "16l", 0.142, 0.642, 0.3495]], "relaxed_in": "r²SCAN", "starting_structure": "a calculated one from the Open Quantum Materials Database"}, "ground_state": {"method": "r²SCAN", "program": "our DFT code", "energy_above_hull_meV_per_atom": 0, "magnetic_order_without_4f_moments": "none"}, "run_times": {"this_property": ["Our DFT code, r²SCAN single point with Bader charges (18 atoms, 200 k-points): 35 s on 4 vCPUs (AMD EPYC)."]}}